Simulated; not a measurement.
{"formula": "TlMgMnCl5", "space_group": "C2/c", "property": "electric field gradients and quadrupole couplings", "method": {"name": "r²SCAN+U+rVV10 (U = 1.7 eV on Mn)", "program": "dft", "known_error": "In our tests on 74 crystals, none a known magnet or with a U, 83 quadrupole couplings lay typically 10% from the measured ones, but small ones can be far off, and in four salts with nearly degenerate d orbitals Fe's Mössbauer splittings were mostly 1.6 to 3 times too large."}, "notes": ["The gradients are for atoms at rest. Vzz is the tensor's principal value of largest size. A coupling is the size of eQVzz/h, for the isotope's tabulated quadrupole moment Q (Stone, IAEA, INDC(NDS)-0833, 2021). A site's number counts its element's sites in the structure's order.", "Spin–orbit coupling is left out, which can move the gradients at and beside Tl. In our tests it moved some heavy elements' by next to nothing, and Bi's in Bi₂Se₃ by over half.", "We haven't compared a gradient at Tl with measurement, so the known error doesn't cover it.", "The gradients are those of the magnetic state, whose order, uneven filling of the orbitals or slight distortion can give a site a gradient or an asymmetry that the structure's symmetry forbids. Where it makes a site's atoms differ, the largest is given. An NQR line leaves out the hyperfine field of that order, which would split it.", "The remaining notes are on the crystal's structure and ground state.", "In our tests on five chlorides and bromides, the gap in r²SCAN with a U was up to 1.5 eV too narrow.", "With spin–orbit coupling a gap in r²SCAN+U+rVV10 is usually too narrow, so it needn't be nearer the real one than the gap without.", "r²SCAN+U+rVV10 can choose the wrong magnetic order, or give one to a crystal that really has none."], "caution": "Some of these results are doubtful; see the notes after them.", "structure": {"cell": {"a": 8.479, "b": 11.526, "c": 9.114, "beta": 110.09}, "sites": [["Tl", "4e", 0, 0.3396, 0.25], ["Mg", "4a", 0, 0, 0], ["Mn", "4e", 0, 0.6816, 0.25], ["Cl", "4e", 0, 0.0702, 0.25], ["Cl", "8f", 0.1125, 0.1987, 0.5997], ["Cl", "8f", 0.1959, 0.4304, 0.9499]], "relaxed_in": "r²SCAN+U+rVV10 (U = 1.7 eV on Mn)", "starting_structure": "a calculated one from the Alexandria database"}, "values": {"sites": {"Tl": {"Vzz_1e21_V_per_m2": 10.6, "asymmetry": 0.19}, "Mg": {"Vzz_1e21_V_per_m2": -1.2, "asymmetry": 0.44, "isotope": "25Mg", "quadrupole_coupling_size_MHz": 5.79, "highest_NQR_line_MHz": 1.68}, "Mn": {"Vzz_1e21_V_per_m2": -1.96, "asymmetry": 0.88, "isotope": "55Mn", "quadrupole_coupling_size_MHz": 15.6, "highest_NQR_line_MHz": 4.21}, "Cl1": {"Vzz_1e21_V_per_m2": 7.1, "asymmetry": 0.79, "Vzz_axis": "along c", "isotope": "35Cl", "quadrupole_coupling_size_MHz": 14.0, "highest_NQR_line_MHz": 7.7}, "Cl2": {"Vzz_1e21_V_per_m2": 6.63, "asymmetry": 0.36, "Vzz_axis": "at 21° to its shortest bond (to Mn)", "isotope": "35Cl", "quadrupole_coupling_size_MHz": 13.1, "highest_NQR_line_MHz": 6.69}, "Cl3": {"Vzz_1e21_V_per_m2": 7.6, "asymmetry": 0.22, "Vzz_axis": "at 16° to its shortest bond (to Mn)", "isotope": "35Cl", "quadrupole_coupling_size_MHz": 15.0, "highest_NQR_line_MHz": 7.56}}}, "ground_state": {"method": "r²SCAN+U+rVV10", "program": "dft", "energy_above_hull_meV_per_atom": 62, "magnetic_order": "antiferromagnetic"}, "notes_on_the_results": {"notes": ["By Löwdin's projections, Cl1's p orbital along the axis of Vzz holds 1.87 electrons, and the two across it 1.93 each on average; Cl2's p orbital along the axis of Vzz holds 1.83 electrons, and the two across it 1.89 each on average; Cl3's p orbital along the axis of Vzz holds 1.83 electrons, and the two across it 1.91 each on average. These counts move charge from anions to cations, so they compare only between sites with like neighbours, and to about 0.03 electron. In our tests an imbalance of under 0.2 electron followed the gradient poorly.", "Where the asymmetry is near 1, Vzz's sign and axis say little.", "The remaining notes are on the crystal's structure and ground state.", "The ground state's band edges weren't searched for again with spin–orbit coupling, so its gap with that may be too wide."]}, "run_times": {"this_property": ["r²SCAN+U+rVV10 single point with electric field gradients (32 atoms, 48 k-points, spin-polarised): 59 s on 16 vCPUs (Intel Xeon).", "r²SCAN+U+rVV10 single point (32 atoms, 48 k-points, spin-polarised): 88 s on 16 vCPUs (Intel Xeon).", "Together these used 39 vCPU-minutes."]}}